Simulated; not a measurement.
{"material": "amorphous Ge₁₇Sb₈Te₇₅", "family": "selector and phase-change alloys", "design": {"base": "Te", "second": "Sb", "second_percent": 8, "third": "Ge", "third_percent": 17, "fourth": null, "fourth_percent": 0}, "nominal_atomic_percent": {"Ge": 17.0, "Sb": 8.0, "Te": 75.0}, "method": "One cell of this glass, which learned potentials quenched from the melt and DFT then relaxed. One cell's values scatter about the glass's. The melts were cooled under a load, which was chosen to bring six trial glasses near their measured densities. So fast a quench leaves more disorder than a real glass has, and the composition may really crystallise or unmix. VASP then calculated the cells in r²SCAN+rVV10 at one k-point, without spin. A cell counts as relaxed if no force is over 0.15 eV/Å. A learned potential proposes how the ions follow a strain or a field, and directions in which it slides are pinned. That can leave one cell's modulus a fifth too high. The moduli are Voigt's averages, an upper bound. Neighbours are counted within 0.4 Å of the sum of their covalent radii but not across four-membered rings, and their means are over the atoms. The mean bond length averages each kind of bond's median. The formation energy is from the elements' crystals and molecules, whose runs had their own cutoff and k-meshes, with no correction. The electrons' responses are plain r²SCAN's. The spectrum is of independent electrons on a finer mesh, with the empty bands raised by HSE06's shift. Tauc's line is fitted where α is 100,000 to 400,000 per cm. The index is at 1550 nm, from that spectrum alone. The index leaves out the defects' absorption, below the Tauc gap or under 0.25 eV in r²SCAN. A nearly gapless cell's index can be a fifth from the others'.", "check_against_measurements": {"summary": "Against measurements on chalcogenide films and glasses, this method's mean error, and its root-mean-square error in a change, were: density 3% low and 4% (32 cases, and 1 with no value); Young's modulus 14% low and 20% (32 cases); index 7% high and 11% (18 cases); dielectric constant κ 4% high and 24% (8 cases, and 2 with no value); Tauc gap 22% low and 29% (27 cases). Over amorphous materials of all sorts, they were 1% high and 2% for 50 bond lengths, and 1% high and 13% for 53 coordination numbers. Between like materials the Tauc gap did no better than predicting no change. There were too few cases to judge dielectric constant κ. No formation energy or thermal conductivity was compared.", "properties": {"density": {"bar": "met", "least_change_taken_as_resolved": "10%"}, "Young's modulus": {"bar": "missed, with an error in a change of 20%, against a bar of 13% and 44% for predicting no change", "least_change_taken_as_resolved": "22%"}, "refractive index": {"bar": "missed, with an error in a change of 11%, against a bar of 3.5% and 22% for predicting no change", "least_change_taken_as_resolved": "13%"}, "mean bond length": {"bar": "missed, with an error in a change of 2.7% among films, against a bar of 2% and 22% for predicting no change", "least_change_taken_as_resolved": "4%"}, "mean coordination number": {"bar": "missed, with an error in a change of 13% (15% among films), against a bar of 10% and 69% for predicting no change", "least_change_taken_as_resolved": "17%"}}, "failed": {"Tauc gap, between like materials": "an error in a change of 29%, against a bar of 9% and 24% for predicting no change"}}, "atoms_in_the_cell": {"Ge": 17, "Sb": 8, "Te": 75}, "density_g_per_cm3": 5.701, "youngs_modulus_gpa": 21.135, "mean_coordination": 2.56, "mean_bond_length_angstrom": 2.785, "formation_energy_ev_per_atom": 0.064, "bulk_modulus_gpa": 18.023, "shear_modulus_gpa": 8.101, "failures": [], "structure_from_the_learned_potential": {"cubic_cell_side_angstrom": 15.011, "positions_angstrom": {"Ge": [[11.68, 14.265, 2.661], [2.726, 6.284, 14.414], [4.73, 12.199, 1.637], [2.59, 13.275, 4.136], [7.259, 0.542, 2.602], [1.377, 4.316, 7.77], [6.675, 7.709, 1.661], [1.149, 9.624, 13.067], [7.668, 8.507, 10.592], [1.003, 12.168, 7.598], [7.235, 12.307, 10.227], [7.35, 7.734, 5.284], [7.179, 10.66, 13.775], [4.024, 2.184, 4.258], [0.176, 7.616, 6.43], [1.797, 0.742, 6.662], [6.703, 6.083, 13.098]], "Sb": [[5.909, 11.932, 5.756], [14.033, 6.495, 1.037], [10.48, 14.214, 9.811], [6.683, 4.285, 4.067], [13.9, 1.417, 9.247], [6.699, 0.737, 12.199], [10.663, 0.8, 5.875], [14.677, 12.986, 0.046]], "Te": [[0.316, 13.64, 5.385], [5.211, 5.618, 0.19], [1.435, 14.49, 9.041], [14.306, 7.763, 12.984], [1.526, 1.566, 3.249], [12.882, 10.416, 5.897], [0.537, 9.863, 5.157], [13.494, 11.089, 8.475], [3.234, 8.145, 12.618], [8.76, 13.563, 12.112], [13.442, 4.871, 3.374], [1.06, 3.988, 14.936], [5.17, 7.242, 3.874], [5.207, 1.906, 1.858], [4.365, 14.676, 5.503], [11.514, 9.385, 0.029], [2.284, 6.119, 6.12], [12.29, 1.571, 3.671], [8.088, 13.246, 7.491], [0.41, 5.539, 9.86], [2.384, 14.333, 1.747], [14.688, 2.75, 6.543], [9.635, 10.538, 10.048], [7.029, 4.052, 10.036], [13.426, 12.373, 2.451], [2.194, 4.665, 2.46], [12.16, 4.77, 7.422], [12.145, 9.051, 11.561], [10.27, 6.923, 2.913], [11.684, 3.301, 9.811], [3.963, 11.768, 7.914], [8.892, 1.445, 0.734], [5.526, 4.389, 7.411], [5.737, 10.318, 11.346], [10.541, 6.901, 8.358], [10.175, 13.356, 4.599], [14.779, 8.255, 8.938], [0.316, 2.852, 12.063], [6.544, 0.562, 8.21], [2.741, 4.232, 11.606], [8.308, 8.175, 13.317], [8.753, 9.255, 3.48], [9.531, 10.409, 7.277], [1.941, 0.378, 12.761], [12.921, 6.87, 5.243], [1.511, 11.207, 11.053], [5.118, 14.265, 10.353], [14.333, 13.176, 11.414], [12.344, 0.369, 11.649], [5.788, 14.086, 14.312], [3.679, 10.908, 3.853], [7.117, 12.895, 2.78], [12.796, 11.73, 13.309], [3.65, 9.012, 7.598], [8.241, 4.052, 12.782], [5.388, 6.214, 10.808], [13.03, 8.861, 2.325], [3.678, 12.894, 12.871], [12.689, 14.495, 7.522], [11.449, 5.832, 14.633], [9.584, 10.978, 1.142], [7.787, 1.677, 4.889], [3.355, 2.723, 8.324], [4.075, 2.168, 13.229], [1.955, 7.45, 1.787], [8.206, 5.403, 6.226], [8.442, 5.064, 1.932], [5.254, 9.835, 0.483], [11.006, 6.553, 11.032], [13.865, 2.309, 0.9], [10.59, 14.373, 0.288], [1.366, 10.753, 0.428], [6.519, 9.26, 7.344], [9.291, 1.777, 9.181], [12.02, 3.193, 14.068]]}}, "structure_relaxed_by_dft": {"cubic_cell_side_angstrom": 15.082, "positions_angstrom": {"Ge": [[11.57, 14.26, 2.776], [2.759, 6.124, 14.323], [4.729, 12.162, 1.814], [2.66, 13.343, 4.271], [7.154, 0.543, 2.504], [1.383, 4.391, 7.693], [6.84, 7.741, 1.807], [1.085, 9.555, 12.987], [7.771, 8.648, 10.751], [1.039, 12.17, 7.579], [7.35, 12.572, 10.425], [7.19, 7.624, 5.487], [7.226, 10.858, 13.92], [3.812, 2.258, 4.151], [0.239, 7.734, 6.261], [1.872, 0.742, 6.803], [6.808, 6.128, 13.14]], "Sb": [[5.915, 12.069, 5.867], [14.009, 6.386, 0.754], [10.677, 14.446, 10.023], [6.724, 4.168, 3.984], [14.097, 1.518, 9.375], [6.823, 0.732, 12.649], [10.704, 0.934, 5.992], [14.585, 13.074, 15.017]], "Te": [[0.344, 13.787, 5.448], [5.296, 5.637, 0.129], [1.441, 14.466, 9.105], [14.436, 7.585, 12.772], [1.383, 1.406, 3.214], [12.875, 10.489, 5.684], [0.415, 9.984, 4.893], [13.51, 11.146, 8.281], [3.365, 8.325, 12.908], [8.902, 13.725, 12.363], [13.477, 4.835, 3.181], [1.228, 3.401, 0.028], [5.15, 7.242, 3.888], [5.125, 1.997, 1.796], [4.46, 14.75, 5.638], [11.434, 9.376, 0.112], [2.37, 6.214, 6.084], [12.248, 1.522, 3.663], [8.179, 13.261, 7.661], [0.319, 5.659, 9.717], [2.574, 14.256, 1.811], [14.867, 2.689, 6.477], [9.698, 10.688, 10.363], [7.041, 4.098, 10.049], [13.494, 12.492, 2.465], [2.199, 4.479, 2.614], [12.394, 4.75, 7.337], [12.167, 8.979, 11.531], [10.324, 6.735, 3.395], [11.933, 3.469, 9.877], [4.073, 11.85, 8.079], [8.803, 1.338, 0.582], [5.526, 4.218, 7.475], [5.803, 10.581, 11.473], [10.846, 7.121, 7.916], [10.167, 13.452, 4.88], [14.772, 8.429, 8.736], [0.084, 3.28, 12.366], [6.834, 0.672, 8.296], [2.448, 4.454, 11.534], [8.342, 8.297, 13.454], [8.769, 9.056, 3.807], [9.599, 10.424, 7.596], [2.015, 0.396, 12.968], [13.098, 6.798, 5.125], [1.403, 11.033, 10.882], [5.307, 14.617, 10.459], [14.47, 13.097, 11.405], [12.628, 0.431, 11.769], [5.649, 13.87, 14.449], [3.7, 10.923, 4.069], [7.109, 12.99, 2.833], [12.831, 11.661, 13.248], [3.695, 9.081, 7.764], [8.429, 4.17, 12.759], [5.414, 6.257, 10.885], [13.546, 8.928, 1.876], [3.595, 13.119, 12.728], [12.748, 14.712, 7.683], [11.327, 5.963, 14.627], [9.64, 10.973, 1.375], [7.825, 1.616, 4.803], [3.222, 2.786, 8.601], [4.032, 2.316, 13.193], [2.016, 7.162, 1.662], [8.118, 5.25, 6.261], [8.648, 5.031, 2.013], [5.39, 9.872, 0.617], [10.572, 6.833, 10.611], [13.645, 2.45, 0.832], [10.476, 14.228, 0.376], [1.395, 10.978, 0.111], [6.549, 9.169, 7.568], [9.518, 1.946, 9.357], [11.959, 3.346, 13.925]]}}, "run_times": ["melt and quench on a learned NEP in LAMMPS, and an anneal on PET-MAD-S 1.6, 6 runs (100 atoms): 608 to 1,194 s each on 4 vCPUs (AMD EPYC, Intel Xeon).", "r²SCAN+rVV10 relaxation in VASP, 6 runs (100 atoms): 799 to 1,720 s each on 16 vCPUs (AMD EPYC).", "a step, with no result, 4 runs: 143 to 7,036 s each on 16 vCPUs (AMD EPYC, Intel Xeon).", "r²SCAN+rVV10 elastic constants in VASP, 6 runs (100 atoms): 1,136 to 2,109 s each on 16 vCPUs (AMD EPYC, Intel Xeon).", "HSE06 levels in VASP, 4 runs (100 atoms): 176 to 264 s each on 16 vCPUs (AMD EPYC).", "r²SCAN optical spectrum in VASP, 4 runs (100 atoms): 516 to 1,547 s each on 16 vCPUs (AMD EPYC)."]}